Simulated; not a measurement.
{"formula": "C8H8O14P2Sn4", "space_group": "P2_1/c", "property": "band gap under pressure", "method": {"name": "r²SCAN+rVV10, from cells of slightly less and more volume with the shape and atoms relaxed, at 0 K", "program": "dft", "known_error": "In our tests of r²SCAN on nine mostly stiff crystals without moments, the gap's dE/d ln V was on average 1.0 eV from the measured one and its dE/dP 7 meV per GPa, though a soft crystal's error per GPa can be many times that."}, "notes": ["The slopes leave out spin–orbit coupling, which can change them.", "The remaining notes are on the crystal's structure and ground state.", "The gap in r²SCAN+rVV10 is typically 20 to 30% too narrow, by our tests."], "values": {"gap_slope_with_pressure_meV_per_GPa": -158, "gap_slope_with_log_volume_eV": 3.28, "least_direct_gap_slope_with_log_volume_eV": 2.68, "hydrostatic_bulk_modulus_GPa": 20.7}, "structure": {"cell": {"a": 4.753, "b": 22.906, "c": 8.036, "beta": 93.35}, "sites": [["Sn", "4e", 0.0107, 0.0879, 0.3557], ["Sn", "4e", 0.1652, 0.5887, 0.6833], ["H", "4e", 0.177, 0.2273, 0.021], ["H", "4e", 0.2233, 0.2304, 0.2393], ["H", "4e", 0.3098, 0.7345, 0.9921], ["H", "4e", 0.314, 0.7205, 0.7777], ["C", "4e", 0.3354, 0.2259, 0.1252], ["C", "4e", 0.4153, 0.5044, 0.4167], ["C", "4e", 0.4203, 0.1672, 0.5612], ["C", "4e", 0.4494, 0.7253, 0.8912], ["P", "4e", 0.4899, 0.1545, 0.1224], ["O", "4e", 0.1873, 0.1685, 0.4762], ["O", "4e", 0.2085, 0.5382, 0.4181], ["O", "4e", 0.264, 0.1082, 0.1519], ["O", "4e", 0.268, 0.653, 0.2436], ["O", "4e", 0.4099, 0.6478, 0.5554], ["O", "4e", 0.4522, 0.62, 0.9039], ["O", "4e", 0.4915, 0.0231, 0.7918]], "relaxed_in": "r²SCAN+rVV10", "starting_structure": "a measured one from the Crystallography Open Database"}, "ground_state": {"method": "r²SCAN+rVV10", "program": "dft", "energy_above_hull_meV_per_atom": 174, "band_gap_eV": 2.75, "band_gap_with_spin_orbit_eV": 2.75, "magnetic_order": "none"}, "notes_on_the_results": {"notes": ["With 2% less and more volume (steps of 0.02 in ln V), and the shape and atoms relaxed, the pressure changes by +0.45 and −0.38 GPa, which is a bulk modulus of 20.7 GPa. Each 1% of volume changes a by 0.34%, b by 0.31% and c by 0.37%, and the angles too.", "The r²SCAN+rVV10 gap changes by −68 meV when squeezed and by +64 meV when stretched, so dE/d ln V is 3.28 eV and dE/dP is −158.0 meV per GPa.", "The least direct gap changes by −56 meV when squeezed and by +51 meV when stretched, so its dE/d ln V is 2.68 eV and its dE/dP is −129.2 meV per GPa."]}, "run_times": {"this_property": ["r²SCAN+rVV10 relaxation in a fixed cell, 7 runs (72 atoms, 48 k-points): from 1.8 min (9 steps) to 2.2 min (8 steps) on 16 vCPUs, summing to 14 min.", "r²SCAN+rVV10 single point with band energies, 3 runs (72 atoms, 15 k-points): from 17 s (bands at 32 k-points) to 30 s (bands at 43 k-points) on 16 vCPUs (AMD EPYC), summing to 74 s.", "Together these used 4.0 vCPU-hours."]}}